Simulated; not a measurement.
{"reaction": "Si(OEt)4 + HF → SiF(OEt)3 + EtOH", "what": "Exchange of OEt in tetraethoxysilane (TEOS) with HF, in the gas", "ligands": {"OEt": "ethoxo"}, "about": "Each species is calculated as one uncharged molecule in vacuum, in its lowest form found, whatever its form in a real solid, liquid or vapour. Molecules are chosen to fill series, and some have never been made.", "series": ["Exchange of OEt in M(OEt)4 with HF, in the gas", "Exchange of X in SiX4 with HF, in the gas", "Exchange of OEt in Si(OEt)4 with a co-reactant, in the gas"], "method": {"program": "The DFT code, in Gaussian basis sets, with all electrons and scalar relativity (X2C).", "structures": "Shapes, conformers and spins were searched with the learned potential OrbMol-v2. The lowest few of each spin were then relaxed in PBE0-D3(BJ), which also gave the harmonic vibrations. That used x2c-TZVPPall on C and H, and the energies' basis on other atoms.", "energies": "Single points on those structures, each with a search for lower electronic states, in x2c-TZVPPall (quadruple zeta from K on) with added diffuse functions, and with no counterpoise correction. Open shells are unrestricted, and so is a singlet where that lowers it. Each species has the spin that is lowest in ωB97M-V, which is the main method. ωB97M(2) is a double hybrid.", "CCSD(T)": "On restricted Hartree–Fock orbitals, in x2c-TZVPPall, plus MP2's change on going to x2c-QZVPPall with added diffuse functions. Hf to Hg instead have cc-pwCVTZ-PP and cc-pwCVQZ-PP, with core potentials. The valence is correlated, with any shells just under it, and the rest is frozen. It isn't extrapolated to a complete basis.", "thermal_terms": "An ideal gas at 1 bar, of rigid rotors with PBE0-D3(BJ)'s unscaled harmonic vibrations. The entropy of modes under about 100 cm⁻¹ is damped by Grimme's formula. Only one conformer counts, so entropies and free energies of floppy molecules are rough. All the methods share these terms, and the spin–orbit shift.", "charges_and_bond_orders": "Intrinsic charges and spin populations come from the DFT code's own form of intrinsic atomic orbitals, and bond orders are Wiberg–Mayer indices in similar orbitals.", "spin_orbit_coupling": "Only degenerate radicals' first-order lowering is counted, from their PBE0 orbitals, or for a free atom from the DFT code's built-in PBE atom."}, "check_against_measurements": "This reaction counts as unchecked, as the check had too few cases like it. On 30 measured exchange enthalpies (nearly all the mean, per ligand, of replacing all of a centre's halides, methyls or hydrides with HF or water), ωB97M-V is off by a mean of 5 kJ/mol (11%), and passes the marks that were set beforehand.", "check_of_the_search": "Of 139 random reactions that were searched again, with 2.5 times the effort and other random starts, 0 of 263 species and 2 of 32 saddles came out over 4 kJ/mol lower. The largest fall in a barrier was 41 kJ/mol (13%). The reaction enthalpies moved by a mean of 0.1 kJ/mol (0.04%). That leaves out 1 whose repeat hadn't ended.", "products_less_reactants": {"enthalpy_at_298_K_kJ_per_mol": {"ωB97M-V": -32.9, "PBE0-D3(BJ)": -32.4, "r²SCAN-D4": -37.4, "ωB97M(2)": -33.5, "CCSD(T)": -32.6}, "agreement": "The 5 values agree on its sign. They span 5 kJ/mol, or 15% of ωB97M-V's.", "its_parts_kJ_per_mol": {"ωB97M-V electronic energy": -34.8, "spin–orbit shift": 0.0, "PBE0-D3(BJ) zero-point energy": 4.7, "heating to 298 K": -2.8}, "PBE0-D3(BJ)_entropy_at_298_K_J_per_mol_K": 57, "ωB97M-V_Gibbs_energy_at_1_bar_kJ_per_mol": {"298 K": -50, "500 K": -62, "700 K": -74}, "D3(BJ)_dispersion's_part_of_PBE0's_value_kJ_per_mol": 12.7}, "barrier": {"path": "One step, in the reactant's spin, in which one molecule of the co-reactant binds to the centre, and passes a hydrogen to the leaving ligand's donor atom. No other mechanism was searched, and one may be faster. Any complex of the two reactants isn't calculated here. Where a Lewis acid meets a base such as NH3 or H2O, the barrier from their complex can be higher by 100 kJ/mol or more.", "search": "It's the lowest found in 48 tries with the learned potential OrbMol-v2, refined in PBE0-D3(BJ). Only the potential's own saddle, which lies close by, was followed downhill to both sides.", "check_against_measurements": "This kind of step is unchecked, as the check had no such case. A check on 9 measured activation energies (of β-hydride elimination from alkyls of B, Al and Ga, and of the decay of SiH4, Si2H6 and GeH4) missed its marks, as only 5 gave a saddle in PBE0. With ωB97M-V added for such saddles, 9 of the same cases give one, and ωB97M-V is off by a mean of 10 kJ/mol (6.3%), and most on Si2H6, whose saddle lies under its products. Its changes between like molecules are 83% off, and too few are clear for a verdict.", "from_the_separate_reactants_to_the_saddle_without_tunnelling": {"enthalpy_at_298_K_kJ_per_mol": {"ωB97M-V": 47.2, "PBE0-D3(BJ)": 48.9, "r²SCAN-D4": 38.0, "ωB97M(2)": 52.0, "CCSD(T)": 57.1}, "agreement": "The 5 values agree on its sign. They span 19 kJ/mol, or 41% of ωB97M-V's.", "its_parts_kJ_per_mol": {"ωB97M-V electronic energy": 49.1, "spin–orbit shift": 0.0, "PBE0-D3(BJ) zero-point energy": 4.4, "heating to 298 K": -6.3}, "PBE0-D3(BJ)_entropy_at_298_K_J_per_mol_K": -149, "ωB97M-V_Gibbs_energy_at_1_bar_kJ_per_mol": {"298 K": 92, "500 K": 122, "700 K": 153}, "D3(BJ)_dispersion's_part_of_PBE0's_value_kJ_per_mol": -4.2}, "saddle_in_PBE0-D3(BJ)": {"imaginary_wavenumber_cm⁻¹": 465, "breaking": [{"bond": "F–H", "length_Å": 1.273, "order": 0.27}, {"bond": "Si–O", "length_Å": 1.766, "order": 0.53}], "forming": [{"bond": "O–H", "length_Å": 1.087, "order": 0.53}, {"bond": "Si–F", "length_Å": 2.081, "order": 0.24}], "moving_hydrogen's_intrinsic_charge_e": 0.42, "centre's_intrinsic_charge_e": 1.79, "atoms_Å": "Si 0.000 0.000 0.000; C -3.594 -0.993 -1.347; C -2.482 -0.965 -0.327; O -1.374 -0.278 -0.863; H -3.264 -1.492 -2.259; H -3.905 0.022 -1.605; H -4.461 -1.528 -0.954; H -2.188 -1.985 -0.058; H -2.819 -0.466 0.589; C 0.328 2.785 2.396; C 0.006 1.311 2.433; O -0.593 0.891 1.224; H 0.715 3.113 3.363; H 1.084 2.989 1.637; H -0.567 3.368 2.169; H 0.911 0.736 2.638; H -0.714 1.100 3.229; C 2.785 -2.340 0.040; C 1.661 -1.990 0.984; O 0.539 -1.499 0.277; H 2.446 -3.055 -0.712; H 3.149 -1.445 -0.465; H 3.616 -2.787 0.590; H 1.323 -2.881 1.520; H 2.002 -1.261 1.721; C -0.360 3.020 -1.563; C 0.094 1.765 -2.260; O 0.740 0.847 -1.361; H 0.480 3.554 -1.114; H -0.837 3.684 -2.286; H -1.082 2.786 -0.780; H -0.744 1.217 -2.686; H 0.821 1.974 -3.045; F 1.888 0.740 0.470; H 1.568 1.105 -0.706"}}, "rates": {"method": "Transition-state theory for this one path, with no tunnelling or recrossing, for a free precursor molecule in 100 Pa of the co-reactant. It's capped where the step or its reverse would outrun the collisions of hard spheres 5 Å across. Where the two bind by over about 90 kJ/mol, most of the precursor can be held as their complex, and reacts more slowly than this. It's the forward rate alone, in the high-pressure limit, so a small molecule at a reactor's pressure can be far slower, and a surface far faster. The rates aren't checked against measurements, and an error of 10 kJ/mol changes one 8-fold at 300 °C. The methods share their entropies, whose error can be tenfold too, and isn't in the spread.", "200 °C": {"log10_of_the_rate_per_s": {"ωB97M-V": -3.0, "PBE0-D3(BJ)": -3.2, "r²SCAN-D4": -2.0, "ωB97M(2)": -3.6, "CCSD(T)": -4.1}, "spread_across_methods_in_powers_of_ten": 2.1, "in_ωB97M-V": {"set_by": "the saddle", "ΔH_kJ_per_mol": 46, "log10_of_the_prefactor_of_exp(−ΔH/RT)_per_s": 2.0}}, "300 °C": {"log10_of_the_rate_per_s": {"ωB97M-V": -2.1, "PBE0-D3(BJ)": -2.2, "r²SCAN-D4": -1.2, "ωB97M(2)": -2.5, "CCSD(T)": -3.0}, "spread_across_methods_in_powers_of_ten": 1.7, "in_ωB97M-V": {"set_by": "the saddle", "ΔH_kJ_per_mol": 46, "log10_of_the_prefactor_of_exp(−ΔH/RT)_per_s": 2.1}}, "400 °C": {"log10_of_the_rate_per_s": {"ωB97M-V": -1.4, "PBE0-D3(BJ)": -1.5, "r²SCAN-D4": -0.7, "ωB97M(2)": -1.8, "CCSD(T)": -2.2}, "spread_across_methods_in_powers_of_ten": 1.5, "in_ωB97M-V": {"set_by": "the saddle", "ΔH_kJ_per_mol": 46, "log10_of_the_prefactor_of_exp(−ΔH/RT)_per_s": 2.2}}}, "species": [{"species": "Si(OEt)4", "name": "tetraethoxysilane (TEOS)", "formula": "C8H20O4Si", "spin": "singlet", "starts_relaxed": {"by the learned potential": 56, "by DFT, until clearly higher": 2}, "in_PBE0-D3(BJ)": {"bonds_to_the_centre": [{"ligand": "OEt", "count": 4, "distances_Å": {"Si–O": 1.626}, "bond_order": 0.77, "relaxed_force_constant_N_per_m": 489, "ligand's_intrinsic_charge_e": -0.45}], "angles_degrees": {"O–Si–O": [106, 116]}, "centre's_charge_e": {"intrinsic": 1.79, "Bader": 3.27}, "dipole_moment_D": 0.0, "highest_filled_level_eV": -7.91, "orbital_gap_eV": 7.79, "zero_point_energy_kJ_per_mol": 752.5, "entropy_at_298_K_J_per_mol_K": 553, "strongest_harmonic_infrared_bands_[cm⁻¹,km/mol]": [[1110, 154], [1158, 882], [1197, 378], [3045, 242], [3130, 239]], "atoms_Å": "Si 0.000 0.000 0.000; C -1.758 -2.895 0.261; C -2.169 -1.579 -0.359; O -1.061 -0.865 -0.877; H -1.094 -2.735 1.112; H -1.236 -3.518 -0.467; H -2.639 -3.437 0.611; H -2.694 -0.959 0.374; H -2.849 -1.749 -1.197; C 0.301 2.648 2.104; C -0.336 1.300 2.350; O -0.865 0.736 1.164; H 0.659 3.073 3.044; H 1.149 2.560 1.422; H -0.419 3.341 1.665; H 0.389 0.610 2.792; H -1.172 1.396 3.048; C 2.075 -2.613 -0.633; C 2.338 -1.355 0.162; O 1.159 -0.848 0.762; H 1.633 -3.384 0.000; H 1.391 -2.417 -1.460; H 3.010 -3.000 -1.045; H 3.038 -1.558 0.975; H 2.783 -0.586 -0.477; C -0.607 2.862 -1.730; C 0.167 1.634 -2.152; O 0.766 0.978 -1.049; H 0.041 3.563 -1.201; H -1.019 3.367 -2.607; H -1.433 2.595 -1.069; H -0.486 0.935 -2.683; H 0.980 1.910 -2.828"}}, {"species": "HF", "name": "hydrogen fluoride", "formula": "HF", "smiles": "F", "spin": "singlet"}, {"species": "SiF(OEt)3", "name": "triethoxyfluorosilane", "formula": "C6H15FO3Si", "spin": "singlet", "starts_relaxed": {"by the learned potential": 48, "by DFT, until clearly higher": 3}, "in_PBE0-D3(BJ)": {"bonds_to_the_centre": [{"ligand": "F", "count": 1, "distances_Å": {"Si–F": 1.588}, "bond_order": 0.65, "relaxed_force_constant_N_per_m": 536, "ligand's_intrinsic_charge_e": -0.56}, {"ligand": "OEt", "count": 2, "distances_Å": {"Si–O": 1.614}, "bond_order": 0.8, "relaxed_force_constant_N_per_m": 520, "ligand's_intrinsic_charge_e": -0.44}, {"ligand": "OEt", "count": 1, "distances_Å": {"Si–O": 1.624}, "bond_order": 0.77, "relaxed_force_constant_N_per_m": 495, "ligand's_intrinsic_charge_e": -0.46}], "angles_degrees": {"F–Si–O": [105, 108, 112], "O–Si–O": [108, 110, 115]}, "centre's_charge_e": {"intrinsic": 1.89, "Bader": 3.29}, "dipole_moment_D": 2.54, "highest_filled_level_eV": -8.25, "orbital_gap_eV": 8.03, "zero_point_energy_kJ_per_mol": 571.6, "entropy_at_298_K_J_per_mol_K": 513, "strongest_harmonic_infrared_bands_[cm⁻¹,km/mol]": [[912, 104], [1150, 716], [1201, 210], [3043, 76], [3133, 133]], "atoms_Å": "Si 0.000 0.000 0.000; F 1.422 0.573 -0.413; C -3.041 -0.633 -1.401; C -1.761 -1.435 -1.442; O -0.613 -0.605 -1.365; H -3.061 0.099 -2.211; H -3.141 -0.101 -0.453; H -3.903 -1.294 -1.514; H -1.683 -1.982 -2.383; H -1.740 -2.169 -0.630; C -2.060 3.265 0.849; C -1.103 2.455 0.012; O -0.857 1.214 0.654; H -3.009 2.739 0.966; H -1.643 3.445 1.841; H -2.255 4.229 0.376; H -0.157 2.991 -0.119; H -1.524 2.278 -0.984; C -1.078 -1.106 3.199; C 0.256 -0.973 2.506; O 0.120 -1.168 1.105; H -1.765 -0.331 2.855; H -1.520 -2.082 2.993; H -0.955 -1.005 4.279; H 0.697 0.007 2.714; H 0.956 -1.732 2.863"}}, {"species": "EtOH", "name": "ethanol", "formula": "C2H6O", "smiles": "CCO", "spin": "singlet"}], "run_times": ["search over shapes, conformers and spins, with the learned potential OrbMol-v2, 4 runs (2 to 33 atoms): 10 to 231 s each on 4 vCPUs (AMD EPYC).", "PBE0-D3(BJ) relaxations and vibrations, in the DFT code, 2 runs (26 to 33 atoms): 73 to 114 s each on 16 vCPUs (AMD EPYC).", "single points in four functionals, with PBE0's charges and bond orders, in the DFT code, 3 runs (26 to 35 atoms): 65 to 101 s each on 16 vCPUs (AMD EPYC).", "PBE0-D3(BJ) relaxations and vibrations, in the DFT code, 2 runs (2 to 9 atoms): 4 to 13 s each on 4 vCPUs (AMD EPYC).", "single points in four functionals, with PBE0's charges and bond orders, in the DFT code, 2 runs (2 to 9 atoms): 9 to 28 s each on 4 vCPUs (AMD EPYC).", "CCSD(T) in a triple-zeta basis, and MP2 in a quadruple-zeta one, in the DFT code, 3 runs (26 to 35 atoms): 36 to 55 s each on one H200.", "CCSD(T) in a triple-zeta basis, and MP2 in a quadruple-zeta one, in the DFT code (2 atoms): 3 s on 4 vCPUs (AMD EPYC).", "CCSD(T) in a triple-zeta basis, and MP2 in a quadruple-zeta one, in the DFT code (9 atoms): 7 s on 8 vCPUs (AMD EPYC).", "search for the saddle point, with the learned potential OrbMol-v2 (35 atoms): 1,336 s on 4 vCPUs (AMD EPYC).", "PBE0-D3(BJ) saddle search and vibrations, in the DFT code (35 atoms): 151 s on 16 vCPUs (AMD EPYC)."]}